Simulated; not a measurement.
{"formula": "FeZrCl6", "space_group": "C2/c", "property": "lattice thermal conductivity", "of": {"temperature_K": 300}, "method": {"name": "harmonic phonons by finite displacements in r²SCAN+U+rVV10", "program": "Our DFT code for the forces and phonopy 4.13 for the interpolation, with our own scripts for the force constants and sums", "known_error": "In our tests of r²SCAN, 11 of 136 crystals with a measured structure had an imaginary mode, and in 7 crystals whose lowest mode was at 20i to 73i cm⁻¹, VASP's lay within 9 cm⁻¹ of it."}, "notes": ["The remaining notes are on the crystal's structure and ground state.", "The crystal's structure is within 0.1 Å of space group P-31c.", "In our tests on five chlorides and bromides, the gap in r²SCAN with a U was up to 1.5 eV too narrow.", "r²SCAN+U+rVV10 can choose the wrong magnetic order, or give one to a crystal that really has none.", "With a U, an order of the d orbitals can distort a crystal far more than it really does."], "caution": "Some of these results are doubtful; see the notes after them.", "structure": {"cell": {"a": 6.286, "b": 10.877, "c": 11.71, "beta": 90.19}, "sites": [["Fe", "4e", 0, 0.0005, 0.25], ["Zr", "4e", 0, 0.3366, 0.25], ["Cl", "8f", 0.1466, 0.1677, 0.3698], ["Cl", "8f", 0.1738, 0.49, 0.3731], ["Cl", "8f", 0.175, 0.1577, 0.8698]], "relaxed_in": "r²SCAN+U+rVV10 (U = 2.5 eV on Fe)", "starting_structure": "a measured one from the Crystallography Open Database"}, "values": {"conductivity_W_per_m_K": null}, "ground_state": {"method": "r²SCAN+U+rVV10", "program": "our DFT code", "energy_above_hull_meV_per_atom": 0, "magnetic_order": "antiferromagnetic", "kind_of_order_is_decided_in_this_method": false}, "notes_on_the_results": {"notes": ["No conductivity was calculated, since the Boltzmann equation needs every phonon to be real.", "There are imaginary modes at 6 of the 6 wavevectors that were calculated. The lowest calculated mode is 193i cm⁻¹ at Γ. It has 57% of its kinetic energy on Cl, 28% on Zr and 15% on Fe. Cl moves furthest. So the crystal would distort at 0 K, unless zero-point motion prevents it. Heat can make such a structure stable, which harmonic phonons can't show.", "In a magnet with a gap, an imaginary mode of over half the spectrum's highest frequency may mean that the electrons' calculated state is itself unstable, or nearly so, to another order of charges or orbitals. Its size may then be far off, and it needn't show that the real crystal distorts.", "Its d or f orbitals are ordered, and how its modes split depends on which of their states the search found.", "The remaining notes are on the crystal's structure and ground state.", "The crystal's relaxation began in space group P-31c with 16 atoms in the primitive cell, and didn't keep that symmetry.", "The magnetic order is undecided, since the lowest states are too close to rank with confidence.", "The gap depends on the order: in r²SCAN+U+rVV10 and on the same k-points, another state, with a net moment of 4.0 μB per formula unit, has a gap that is 0.06 eV narrower."]}, "run_times": {"this_property": ["Our DFT code, r²SCAN+U+rVV10 single point, 112 runs (spin-polarised): from 28 s (16 atoms, 64 k-points) to 5.5 min (32 atoms, 32 k-points) on 16 vCPUs (AMD EPYC), summing to 5.1 h.", "Our DFT code, PBEsol+U single point, 4 runs (16 atoms, spin-polarised): from 11 s (24 k-points) to 33 s (18 k-points, light settings) on 4 vCPUs, summing to 82 s.", "Our DFT code, PBEsol+U search for the lowest filling of the orbitals, 2 runs (16 atoms, spin-polarised, light settings): 33 s (9 k-points) and 85 s (12 k-points) on 4 vCPUs (Intel Xeon).", "Our DFT code, PBEsol+U relaxation, 2 runs (16 atoms, 24 k-points, spin-polarised): 21 s (2 steps) and 90 s (10 steps) on 4 vCPUs.", "Our DFT code, PBEsol+U relaxation (16 atoms, 108 k-points, spin-polarised, 2 steps): 4 s on one H100 GPU.", "Our DFT code, PBEsol+U single point with band energies, 3 runs (16 atoms, 108 k-points, spin-polarised): from 57 s (bands at 50 k-points) to 5.5 min (bands at 31 k-points) on 4 vCPUs, summing to 8.0 min.", "Our DFT code, PBEsol+U DFPT permittivity and Born charges with their ground state (16 atoms, 48 k-points, 360-point k-mesh for the field's response in a reduced basis, spin-polarised): 5.3 min on one H100 GPU.", "phonopy, phonon spectrum and thermal properties from given force constants (16 atoms): 13 s on 4 vCPUs (Intel Xeon).", "phonopy, phonon density of states from given force constants (16 atoms): 4 s on 4 vCPUs (Intel Xeon).", "Together these used 83 vCPU-hours and 5.3 min of an H100."]}}